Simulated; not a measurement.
{"formula": "Rb3HgNp3S8", "space_group": "C2/m", "property": "Bader charges", "method": {"name": "r²SCAN+rVV10, with Bader's analysis of the density", "program": "our DFT code", "known_error": "In our tests on over 100 crystals, our DFT code's and VASP's mean charges of an element differed by 0.01 e in the median, and by about 0.3 e at most, in perchlorates, where our DFT code's match a calculation with all the electrons."}, "notes": ["Sites are numbered by element in the order of the structure's list, and are given only where an element's atoms differ by 0.05 e or more.", "A Bader charge is not an oxidation state: in a salt it's usually smaller, and in an alloy it also counts how the atoms share the space.", "Our own script averages the atoms' charges, and gives any maximum of the density on a bond between two like atoms of a non-metal or metalloid to those atoms.", "Electrons between the atoms, as in an electride, count as an atom's unless the density has a maximum there.", "The values leave out spin–orbit coupling.", "The remaining notes are on the crystal's structure and ground state.", "A partly filled 5f shell has several states in r²SCAN, and a calculation can end in one that is up to 0.1 eV per atom above the lowest, with another gap and another ranking of the magnetic orders. An order of the 5f electrons can distort a crystal far more here than it really does: in our tests it strained a cubic one by 3.5%.", "The ground state's moments on neptunium are the spins alone, without the orbital moments that spin–orbit coupling brings. The real moments on neptunium, and their order, may be quite different, or they may vanish.", "r²SCAN+rVV10 can give a metal moments that are too large, or that the real one lacks, and can choose the wrong order."], "caution": "The crystal's structure or ground state is in some doubt; see the notes after the results.", "values": {"mean_charges_e": {"Rb": 0.82, "Hg": 0.58, "Np": 2.0, "S": -1.13}, "charges_of_unlike_sites_e": {"S1": -1.25, "S2": -1.01, "S3": -1.0, "S4": -1.26, "S5": -1.13, "S6": -1.13}, "mean_basin_volumes_Å3": {"Rb": 28.4, "Hg": 23.1, "Np": 19.9, "S": 32.3}}, "structure": {"cell": {"a": 13.564, "b": 8.424, "c": 16.023, "beta": 108.07}, "sites": [["Rb", "2a", 0, 0, 0], ["Rb", "2d", 0, 0.5, 0.5], ["Rb", "4e", 0.25, 0.25, 0], ["Rb", "4f", 0.25, 0.25, 0.5], ["Hg", "4i", 0.2495, 0, 0.2496], ["Np", "4i", 0.2501, 0, 0.7501], ["Np", "8j", 0, 0.2498, 0.2502], ["S", "4i", 0.1153, 0, 0.8479], ["S", "4i", 0.1292, 0, 0.338], ["S", "4i", 0.3709, 0, 0.1622], ["S", "4i", 0.3847, 0, 0.6519], ["S", "8j", 0.1231, 0.2822, 0.1478], ["S", "8j", 0.1236, 0.2176, 0.6482]], "relaxed_in": "r²SCAN+rVV10", "starting_structure": "a calculated one from the Alexandria database"}, "ground_state": {"method": "r²SCAN+rVV10", "program": "our DFT code", "energy_above_hull_meV_per_atom": 58, "magnetic_order": "antiferromagnetic"}, "notes_on_the_results": {"notes": ["The remaining notes are on the crystal's structure and ground state.", "The crystal's relaxation began in space group R-3m with 15 atoms in the primitive cell, and didn't keep that symmetry.", "Against the structure on which the magnetic orders were first compared, the lowest one's relaxation strains the crystal by up to 4.3% and shifts atoms by up to 0.34 Å.", "The ground state's Fermi level lies about 0.1 eV above a gap of about 0.4 eV, with 4 electrons between them for every 60 atoms. r²SCAN puts the filled 5f levels of neptunium too high and the empty ones too low, which can close a gap."]}, "run_times": {"this_property": ["Our DFT code, r²SCAN+rVV10 single point with Bader charges (60 atoms, 64 k-points, spin-polarised): 24 min on 32 vCPUs (Intel Xeon)."]}}